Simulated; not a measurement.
{"formula": "CsK(NO3)2", "space_group": "C2/c", "property": "refractive index and optical absorption", "method": {"name": "r²SCAN by independent particles, moved to HSE06's gap, without excitons, local fields, phonons or spin–orbit coupling", "program": "dft", "known_error": "In our tests on 54 crystals with direct gaps over 1.2 eV, it missed the refractive index measured below the gap by 3% on average, while Abbe numbers were about a quarter too high, and absorption near the edge was often only half the measured."}, "notes": ["Local fields, which are strong in a molecule or a molecular ion, would lower the index most along its bonds, and can halve the birefringence.", "The nitrate ion also absorbs light near 4.1 eV, by an excitation within the ion, which a band gap leaves out (in water at 303 nm: Holliman et al., 2017, Sci. Rep. 7, 11105).", "Coordinates of k are in the reciprocal axes of the conventional cell.", "The remaining notes are on the crystal's structure and ground state.", "The gap in r²SCAN is typically 20 to 30% too narrow, by our tests."], "values": {"refractive_index_at_long_wavelengths": 1.52, "electronic_permittivity": 2.3, "refractive_index_at_589_nm": 1.53, "refractive_index_at_589_nm_by_polarisation": {"at 30° from c": 1.39, "along b": 1.59, "at 50° from a": 1.61}, "birefringence_at_long_wavelengths": 0.213, "birefringence_at_589_nm": 0.228, "abbe_number": 45, "onset_of_direct_absorption_at_1_per_μm_eV": 5.71, "onset_above_band_gap_eV": 0.5, "onset_of_direct_absorption_at_10_per_μm_eV": 6.68, "direct_absorption_at_589_nm_per_μm": 0, "efficiency_of_an_ideal_solar_cell_0.5_μm_thick_by_direct_absorption_percent": 0.0}, "structure": {"cell": {"a": 9.354, "b": 11.131, "c": 7.58, "beta": 110.44}, "sites": [["Cs", "4e", 0, 0.1373, 0.25], ["K", "4e", 0, 0.6095, 0.25], ["N", "8f", 0.2333, 0.3836, 0.2701], ["O", "8f", 0.1093, 0.3845, 0.1344], ["O", "8f", 0.1878, 0.2102, 0.6894], ["O", "8f", 0.2229, 0.0232, 0.6325]], "relaxed_in": "r²SCAN", "starting_structure": "a calculated one from the Alexandria database"}, "ground_state": {"method": "r²SCAN", "program": "dft", "energy_above_hull_meV_per_atom": 14, "magnetic_order": "none"}, "notes_on_the_results": {"notes": ["Every transition is moved up by 1.49 eV, which makes the least direct gap 5.21 eV, as in HSE06. That is also its band gap.", "The transition across r²SCAN's least direct gap, at the zone-boundary point k = (0, 1, 0), is forbidden or nearly so: its Kane energy 2|p|²/m is under 0.01 eV. The first transition at that point whose mean Kane energy is 1 eV or more lies 1.33 eV higher.", "Direct absorption that is under 1 per μm, but can still matter in a thick piece, begins at the least direct gap of 5.21 eV.", "Some polarisation reaches 1 per μm at 5.56 eV, and each has done so by 5.80 eV. But they don't all reach it at once until 6.71 eV.", "Up to 12 eV, the mean ε₂, smoothed by 0.1 eV, has peaks of 6.3 at 7.1 eV and 1.0 at 11.6 eV.", "The onsets share the error of HSE06's gap. In our tests on crystals other than halides to which it gave 4 to 6 eV, HSE06 missed 14 measured band gaps by 0.4 eV on average, nearly always too narrow, and 28 edges of absorption by as much, either way."]}, "run_times": {"this_property": ["HSE06 single point with band energies (20 atoms, 18 k-points, bands at 4 k-points): 11 s on 16 vCPUs (AMD EPYC).", "r²SCAN single point with independent-particle optics (20 atoms, 45 k-points, 137 bands, k·p interpolation between the k-points): 92 s on 4 vCPUs (Intel Xeon).", "r²SCAN single point with independent-particle optics (20 atoms, 45 k-points, 1 k-point for the optics, 40 empty bands): 30 s on 4 vCPUs (Intel Xeon).", "Together these used 11 vCPU-minutes."]}}